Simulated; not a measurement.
{"formula": "YMg", "space_group": "Pm-3m", "property": "surface energy and work function", "of": {"face": "(1 1 1)", "termination": "half a plane of Mg, with Y at 1.10 Å beneath it as cut"}, "method": {"name": "r²SCAN on a slab", "program": "dft", "known_error": "In our r²SCAN tests, work functions were 0.2 eV too low on average and up to 0.7 (37 faces of 16 crystals), and five elements' mean surface energies within 21% of measurement; compounds' are untested."}, "notes": ["The surface stress is rough: in our test on one face of a metal, it went from 0.8 to 1.9 N/m with the mesh and the thickness.", "The cut leaves half of one plane on each side, and a face that ends in a whole plane can have very different values.", "The cut breaks 23.8 Y–Mg (3.30 Å) and 11.9 Y–Y (3.82 Å) bonds per nm², for the two new faces together.", "The slab is bare and stoichiometric. A learned potential (PET-OMat) chose its cut and starting positions, from which r²SCAN relaxed it. A reconstruction may have been missed, and no other thickness was tried."], "values": {"surface_energy_J_per_m2": 1.17, "work_function_eV": 3.03, "tensile_surface_stress_averaged_over_directions_N_per_m": 0.8, "outer_atoms_move_out_from_slab_middle_A": {"Mg": -0.27}}, "structure": {"cell": {"a": 3.815}, "sites": [["Y", "1a", 0, 0, 0], ["Mg", "1b", 0.5, 0.5, 0.5]], "relaxed_in": "r²SCAN", "starting_structure": "a measured one from the Crystallography Open Database", "slab": {"atoms": 28, "thickness_A": 15.4, "surface_cell": {"a": 5.4, "b": 9.34, "gamma": 90.0}}}, "ground_state": {"method": "r²SCAN", "program": "dft", "energy_above_hull_meV_per_atom": 0, "magnetic_order": "none"}, "notes_on_the_results": {"notes": ["Another cut of this face gives 1.2 J/m², as the mean of its two sides."]}, "run_times": {"this_property": ["The learned potential PET-OMat, first guess at the structure, which DFT may not use (2 atoms): 11 s on 4 vCPUs (AMD EPYC).", "The learned potential PET-OMat, screening and relaxations of candidate slabs, 3 runs (at most 112 atoms): from 18 s (1 face) to 38 s (8 faces) on 16 vCPUs, summing to 76 s.", "r²SCAN relaxation in a fixed cell, 3 runs (cell with vacuum, 4 steps): from 15 s (12 atoms, 70 k-points) to 32 s (28 atoms, 28 k-points) on 16 vCPUs (AMD EPYC), summing to 64 s.", "r²SCAN relaxation in a fixed cell (8 atoms, 100 k-points, cell with vacuum, 3 steps): 25 s on 4 vCPUs (Intel Xeon Platinum 8488C).", "r²SCAN single point, 3 runs (cell with vacuum): from 14 s (12 atoms, 165 k-points) to 34 s (28 atoms, 66 k-points) on 16 vCPUs (AMD EPYC), summing to 62 s.", "r²SCAN single point, 5 runs: from 6 s (2 atoms, 3,825 k-points) to 45 s (4 atoms, 1,980 k-points) on 4 vCPUs, summing to 1.7 min.", "Together these used 63 vCPU-minutes.", "These runs were for 4 cuts of its faces together."]}}